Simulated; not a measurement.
{"formula": "CaMg2Au4", "space_group": "Immm", "property": "electric field gradients and quadrupole couplings", "method": {"name": "r²SCAN", "program": "dft", "known_error": "These runs use's own PAW data, which differ from the ground state's."}, "notes": ["The gradients are for atoms at rest. Vzz is the tensor's principal value of largest size. A coupling is the size of eQVzz/h, for the isotope's tabulated quadrupole moment Q (Stone, IAEA, INDC(NDS)-0833, 2021). A site's number counts its element's sites in the structure's order.", "Spin–orbit coupling is left out, which can move the gradients at and beside Au. In our tests it moved some heavy elements' by next to nothing, and Bi's in Bi₂Se₃ by over half."], "caution": "Some of these results are doubtful; see the notes after them.", "structure": {"cell": {"a": 3.437, "b": 4.408, "c": 18.83}, "sites": [["Ca", "2a", 0, 0, 0], ["Mg", "4j", 0.5, 0, 0.3068], ["Au", "4i", 0, 0, 0.4274], ["Au", "4j", 0.5, 0, 0.163]], "relaxed_in": "r²SCAN", "starting_structure": "a calculated one from the Alexandria database"}, "values": {"sites": {"Ca": {"Vzz_1e21_V_per_m2": -1.79, "asymmetry": 0.68, "isotope": "43Ca", "quadrupole_coupling_size_MHz": 1.77, "highest_NQR_line_MHz": 0.36}, "Mg": {"Vzz_1e21_V_per_m2": -0.28, "asymmetry": 0.49, "isotope": "25Mg", "quadrupole_coupling_size_MHz": 1.37, "highest_NQR_line_MHz": 0.394}, "Au1": {"Vzz_1e21_V_per_m2": -28.3, "asymmetry": 0.87, "Vzz_axis": "along c (towards a neighbouring Au)", "isotope": "197Au", "quadrupole_coupling_size_MHz": 374, "highest_NQR_line_MHz": 209}, "Au2": {"Vzz_1e21_V_per_m2": -15.1, "asymmetry": 0.76, "Vzz_axis": "along b", "isotope": "197Au", "quadrupole_coupling_size_MHz": 199, "highest_NQR_line_MHz": 109}}}, "ground_state": {"method": "r²SCAN", "program": "dft", "energy_above_hull_meV_per_atom": 50, "magnetic_order": "none"}, "notes_on_the_results": {"notes": ["By Löwdin's projections in the DFT code, Au1's d orbitals hold 9.76 electrons, and dxy + dx²−y² − (dxz + dyz)/2 − dz² is +0.02, with z along the axis of Vzz; Au2's d orbitals hold 9.83 electrons, and dxy + dx²−y² − (dxz + dyz)/2 − dz² is +0.02, with z along the axis of Vzz. These counts move charge from anions to cations, so they compare only between sites with like neighbours, and to about 0.03 electron. A positive imbalance makes Vzz more positive, but uneven p orbitals, which aren't counted, often outweigh it.", "The gradient at Au1 and Au2 is less sure than the known error says. Those of linear gold(I) were 11 to 38% too small, and those of square-planar gold(III) up to 1.9 mm/s off, most of all where the measured one is near zero.", "At Ca and Mg, a coarser mesh of k-points may change the gradient by up to a quarter, or by 0.04 × 10²¹ V/m² where it is small.", "Where the asymmetry is near 1, Vzz's sign and axis say little.", "The remaining notes are on the crystal's structure and ground state.", "Another structure of this formula, one from Alexandria in space group I4/mmm, lies 45 meV per atom below the crystal."]}, "run_times": {"this_property": ["r²SCAN single point with electric field gradients (7 atoms, 3,072 k-points): 2.8 min on 4 vCPUs (Intel Xeon).", "r²SCAN single point with electric field gradients on a coarser k-mesh as a check (7 atoms, 1,620 k-points): 39 s on 4 vCPUs (Intel Xeon).", "r²SCAN single point (7 atoms, 640 k-points): 23 s on 4 vCPUs (AMD EPYC).", "Together these used 15 vCPU-minutes."]}}